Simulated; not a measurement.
{"series": "Ions by the loss of Cl from GeH₄₋ₙClₙ, in the gas", "what_changes": "the number of H ligands that Cl replaces, n", "about": "These values are gathered from the members' own records, and the series may have further members that aren't given here. A pair of members is compared in the methods that have both. The methods disagree on it if two put it in opposite orders, each by more than any stated margin, and it's otherwise too close to tell if one is within that margin. Signs are counted likewise. A percentage is null where the mean size is within the margin. Agreement between methods doesn't show that they're right.", "quantities": [{"quantity": "the threshold at 0 K of dissociative attachment, with the electron on what is lost, in eV", "methods_and_checks": ["A threshold is the least energy that an electron has to bring for the parts at rest, with no barrier or resonance calculated, and a negative one means that the step gives out energy. Single points in PySCF, in a triple-zeta basis with diffuse functions (quadruple zeta for CCSD(T)), on ωB97X-D3(BJ) structures, with a shared spin–orbit shift and, unless the value is vertical, zero-point energy. A member may never have been made. Each ion has the lowest form that any start reached. Other isomers weren't searched for, and may lie lower. Thresholds of attachment aren't checked against measurements."], "members": [{"member": "e⁻ + GeH3Cl → GeH3 + Cl⁻", "ωB97M-V": 0.51, "PBE0-D3(BJ)": 0.55, "r²SCAN-D4": 0.47, "B2GP-PLYP-D3(BJ)": 0.57, "CCSD(T)": 0.55}, {"member": "e⁻ + GeH2Cl2 → GeH2Cl + Cl⁻", "ωB97M-V": 0.48, "PBE0-D3(BJ)": 0.52, "r²SCAN-D4": 0.45, "B2GP-PLYP-D3(BJ)": 0.55, "CCSD(T)": 0.56}, {"member": "e⁻ + GeCl4 → GeCl3 + Cl⁻", "ωB97M-V": 0.18, "PBE0-D3(BJ)": 0.19, "r²SCAN-D4": 0.11, "B2GP-PLYP-D3(BJ)": 0.25, "CCSD(T)": 0.31}], "agreement": {"margin": 0.05, "all methods": {"on_each_member's_sign": {"agree": 3, "disagree": 0}, "on_each_pair's_order": {"agree": 2, "disagree": 0, "too_close_to_tell": 1}}, "PBE0-D3(BJ) against ωB97M-V": {"on_each_member's_sign": {"agree": 3, "disagree": 0}, "on_each_pair's_order": {"agree": 2, "disagree": 0, "too_close_to_tell": 1}, "mean_difference": 0.03, "mean_absolute_difference_as_percent_of_the_mean_size": 7.7, "mean_absolute_difference_in_changes_between_members_as_percent_of_their_mean_size": 9.1}, "r²SCAN-D4 against ωB97M-V": {"on_each_member's_sign": {"agree": 3, "disagree": 0}, "on_each_pair's_order": {"agree": 2, "disagree": 0, "too_close_to_tell": 1}, "mean_difference": -0.0467, "mean_absolute_difference_as_percent_of_the_mean_size": 12.0, "mean_absolute_difference_in_changes_between_members_as_percent_of_their_mean_size": 12.1}, "B2GP-PLYP-D3(BJ) against ωB97M-V": {"on_each_member's_sign": {"agree": 3, "disagree": 0}, "on_each_pair's_order": {"agree": 2, "disagree": 0, "too_close_to_tell": 1}, "mean_difference": 0.0667, "mean_absolute_difference_as_percent_of_the_mean_size": 17.1, "mean_absolute_difference_in_changes_between_members_as_percent_of_their_mean_size": 3.0}, "CCSD(T) against ωB97M-V": {"on_each_member's_sign": {"agree": 3, "disagree": 0}, "on_each_pair's_order": {"agree": 2, "disagree": 0, "too_close_to_tell": 1}, "mean_difference": 0.0833, "mean_absolute_difference_as_percent_of_the_mean_size": 21.4, "mean_absolute_difference_in_changes_between_members_as_percent_of_their_mean_size": 27.3}}}, {"quantity": "the threshold at 0 K of dissociative ionisation, in eV", "methods_and_checks": ["A threshold is the least energy that an electron has to bring for the parts at rest, with no barrier or resonance calculated, and a negative one means that the step gives out energy. Single points in PySCF, in a triple-zeta basis with diffuse functions (quadruple zeta for CCSD(T)), on ωB97X-D3(BJ) structures, with a shared spin–orbit shift and, unless the value is vertical, zero-point energy. A member may never have been made. Each ion has the lowest form that any start reached. Other isomers weren't searched for, and may lie lower. The check that follows covers only the members that are marked as within it. On 16 measured thresholds of dissociative ionisation (of halomethanes, three hydrides and three carbonyls), ωB97M-V is off by a mean of 0.25 eV (2.1%), which passes the limit of 3% that was set beforehand, as do its trends."], "members": [{"member": "e⁻ + GeH3Cl → GeH3⁺ + Cl + 2 e⁻", "ωB97M-V": 11.99, "PBE0-D3(BJ)": 12.08, "r²SCAN-D4": 12.2, "B2GP-PLYP-D3(BJ)": 11.98, "CCSD(T)": 12.05}, {"member": "e⁻ + GeH2Cl2 → GeH2Cl⁺ + Cl + 2 e⁻", "ωB97M-V": 12.01, "PBE0-D3(BJ)": 12.05, "r²SCAN-D4": 12.13, "B2GP-PLYP-D3(BJ)": 11.99, "CCSD(T)": 12.05}, {"member": "e⁻ + GeCl4 → GeCl3⁺ + Cl + 2 e⁻", "ωB97M-V": 12.26, "PBE0-D3(BJ)": 12.24, "r²SCAN-D4": 12.28, "B2GP-PLYP-D3(BJ)": 12.22, "CCSD(T)": 12.27}], "agreement": {"margin": 0.05, "all methods": {"on_each_member's_sign": {"agree": 3, "disagree": 0}, "on_each_pair's_order": {"agree": 2, "disagree": 0, "too_close_to_tell": 1}}, "PBE0-D3(BJ) against ωB97M-V": {"on_each_member's_sign": {"agree": 3, "disagree": 0}, "on_each_pair's_order": {"agree": 2, "disagree": 0, "too_close_to_tell": 1}, "mean_difference": 0.0367, "mean_absolute_difference_as_percent_of_the_mean_size": 0.4, "mean_absolute_difference_in_changes_between_members_as_percent_of_their_mean_size": 40.7}, "r²SCAN-D4 against ωB97M-V": {"on_each_member's_sign": {"agree": 3, "disagree": 0}, "on_each_pair's_order": {"agree": 2, "disagree": 0, "too_close_to_tell": 1}, "mean_difference": 0.117, "mean_absolute_difference_as_percent_of_the_mean_size": 1.0, "mean_absolute_difference_in_changes_between_members_as_percent_of_their_mean_size": 70.4}, "B2GP-PLYP-D3(BJ) against ωB97M-V": {"on_each_member's_sign": {"agree": 3, "disagree": 0}, "on_each_pair's_order": {"agree": 2, "disagree": 0, "too_close_to_tell": 1}, "mean_difference": -0.0233, "mean_absolute_difference_as_percent_of_the_mean_size": 0.2, "mean_absolute_difference_in_changes_between_members_as_percent_of_their_mean_size": 11.1}, "CCSD(T) against ωB97M-V": {"on_each_member's_sign": {"agree": 3, "disagree": 0}, "on_each_pair's_order": {"agree": 2, "disagree": 0, "too_close_to_tell": 1}, "mean_difference": 0.0367, "mean_absolute_difference_as_percent_of_the_mean_size": 0.3, "mean_absolute_difference_in_changes_between_members_as_percent_of_their_mean_size": 18.5}}}, {"quantity": "the threshold at 0 K of dissociative attachment, with the electron on what remains, in eV", "methods_and_checks": ["A threshold is the least energy that an electron has to bring for the parts at rest, with no barrier or resonance calculated, and a negative one means that the step gives out energy. Single points in PySCF, in a triple-zeta basis with diffuse functions (quadruple zeta for CCSD(T)), on ωB97X-D3(BJ) structures, with a shared spin–orbit shift and, unless the value is vertical, zero-point energy. A member may never have been made. Each ion has the lowest form that any start reached. Other isomers weren't searched for, and may lie lower. Thresholds of attachment aren't checked against measurements."], "members": [{"member": "e⁻ + GeH3Cl → GeH3⁻ + Cl", "ωB97M-V": 2.47, "PBE0-D3(BJ)": 2.49, "r²SCAN-D4": 2.47, "B2GP-PLYP-D3(BJ)": 2.55, "CCSD(T)": 2.47}, {"member": "e⁻ + GeH2Cl2 → GeH2Cl⁻ + Cl", "ωB97M-V": 1.73, "PBE0-D3(BJ)": 1.8, "r²SCAN-D4": 1.79, "B2GP-PLYP-D3(BJ)": 1.81, "CCSD(T)": 1.77}, {"member": "e⁻ + GeCl4 → GeCl3⁻ + Cl", "ωB97M-V": -0.1, "PBE0-D3(BJ)": -0.03, "r²SCAN-D4": -0.03, "B2GP-PLYP-D3(BJ)": -0.05, "CCSD(T)": -0.01}], "agreement": {"margin": 0.05, "all methods": {"on_each_member's_sign": {"agree": 2, "disagree": 0, "too_close_to_tell": 1}, "on_each_pair's_order": {"agree": 3, "disagree": 0}}, "PBE0-D3(BJ) against ωB97M-V": {"on_each_member's_sign": {"agree": 2, "disagree": 0, "too_close_to_tell": 1}, "on_each_pair's_order": {"agree": 3, "disagree": 0}, "mean_difference": 0.0533, "mean_absolute_difference_as_percent_of_the_mean_size": 3.7, "mean_absolute_difference_in_changes_between_members_as_percent_of_their_mean_size": 1.9}, "r²SCAN-D4 against ωB97M-V": {"on_each_member's_sign": {"agree": 2, "disagree": 0, "too_close_to_tell": 1}, "on_each_pair's_order": {"agree": 3, "disagree": 0}, "mean_difference": 0.0433, "mean_absolute_difference_as_percent_of_the_mean_size": 3.0, "mean_absolute_difference_in_changes_between_members_as_percent_of_their_mean_size": 2.7}, "B2GP-PLYP-D3(BJ) against ωB97M-V": {"on_each_member's_sign": {"agree": 2, "disagree": 0, "too_close_to_tell": 1}, "on_each_pair's_order": {"agree": 3, "disagree": 0}, "mean_difference": 0.07, "mean_absolute_difference_as_percent_of_the_mean_size": 4.9, "mean_absolute_difference_in_changes_between_members_as_percent_of_their_mean_size": 1.2}, "CCSD(T) against ωB97M-V": {"on_each_member's_sign": {"agree": 2, "disagree": 0, "too_close_to_tell": 1}, "on_each_pair's_order": {"agree": 3, "disagree": 0}, "mean_difference": 0.0433, "mean_absolute_difference_as_percent_of_the_mean_size": 3.0, "mean_absolute_difference_in_changes_between_members_as_percent_of_their_mean_size": 3.5}}}]}